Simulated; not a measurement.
{"formula": "Yb2Cr2C3", "space_group": "C2/m", "property": "Bader charges", "method": {"name": "r²SCAN, with Bader's analysis of the density", "program": "our DFT code", "known_error": "In our tests on over 100 crystals, our DFT code's and VASP's mean charges of an element differed by 0.01 e in the median, and by about 0.3 e at most, in perchlorates, where our DFT code's match a calculation with all the electrons."}, "notes": ["A Bader charge is not an oxidation state: in a salt it's usually smaller, and in an alloy it also counts how the atoms share the space.", "Our own script averages the atoms' charges, and gives any maximum of the density on a bond between two like atoms of a non-metal or metalloid to those atoms.", "Electrons between the atoms, as in an electride, count as an atom's unless the density has a maximum there.", "The values leave out spin–orbit coupling.", "The remaining notes are on the crystal's structure and ground state.", "r²SCAN binds trivalent Yb too weakly, by about 0.6 eV for each Yb atom beyond its usual error, and divalent YbCl₂ by 0.4, in our tests against measurement. It also puts Yb's filled 4f levels too high, which narrows the gap of a compound of divalent Yb or closes it.", "r²SCAN can give a metal moments that are too large, or that the real one lacks, and can choose the wrong order."], "caution": "The crystal's structure or ground state is in some doubt; see the notes after the results.", "structure": {"cell": {"a": 10.198, "b": 3.473, "c": 5.482, "beta": 106.07}, "sites": [["Yb", "4i", 0.3975, 0, 0.6854], ["Cr", "4i", 0.1579, 0, 0.8957], ["C", "2a", 0, 0, 0], ["C", "4i", 0.3016, 0, 0.2229]], "relaxed_in": "r²SCAN", "starting_structure": "a calculated one from the Materials Project"}, "values": {"mean_charges_e": {"Yb": 1.48, "Cr": 1.04, "C": -1.68}, "mean_basin_volumes_Å3": {"Yb": 15.1, "Cr": 10.3, "C": 14.2}}, "ground_state": {"method": "r²SCAN", "program": "our DFT code", "energy_above_hull_meV_per_atom": 0, "magnetic_order": "antiferromagnetic", "kind_of_order_is_decided_in_this_method": false}, "notes_on_the_results": {"notes": ["The remaining notes are on the crystal's structure and ground state.", "The magnetic order is undecided, since the lowest states are too close to rank with confidence.", "Spin–orbit coupling takes the ground state's density of states at the Fermi level from 0.51 to 0.94 per eV per atom. So large a change may come from a sharp peak, and is then unreliable."]}, "run_times": {"this_property": ["Our DFT code, r²SCAN single point with Bader charges (14 atoms, 512 k-points, spin-polarised): 73 s on 16 vCPUs (AMD EPYC)."]}}